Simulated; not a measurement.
{"step": "CH3Cl* → CH3* + Cl*", "face": "NbSi₂(10-12)", "about": "Part of a network of reactions for the thermal atomic layer deposition of NbSi2 on itself. The slab was cut from the crystal at rev-vdW-DF2's lattice (a = 4.810, c = 6.607 Å), and is 7.6 Å thick, with its lowest 52% of atoms held and Si outermost. In rev-vdW-DF2 it had the lowest surface energy, by only 1 to 3%, of 24 endings of 6 low-index faces that aren't polar, each in its smallest cell, at chemical potentials midway between those of the film's equilibria with its two neighbouring solids. In rev-vdW-DF2's tests of this slab with Cl, CO and an adatom, a finer k-mesh than the energies' moved an energy of adsorption by up to 0.006 eV (0.5%), a wider cell (where the site was the same) by 0.01 eV (1.0%), and more held layers by 0.03 eV (2.5%), where the percentages are of those energies' mean size.", "method": "Plane-wave PAW DFT in our DFT code. rev-vdW-DF2 made the structures and vibrations, from starts that learned potentials proposed, and r²SCAN+rVV10, optB88-vdW and RPBE are single points on those structures. optB88-vdW is close kin to rev-vdW-DF2, so their agreement shows little, and RPBE has no dispersion, so it binds large fragments too weakly. A star marks what is adsorbed. Each fragment is alone in its cell on a clean face, where a film that grows is crowded and rough. Energies are electronic, with no zero-point energy unless they say so. The slab is Nb27Si60, with its lowest 45 atoms held, in a cell of 1.53 nm² by 25 Å, with a dipole correction. Its k-mesh is 2×2 shifted for structures and 3×3 shifted for energies, which are extrapolated from a Gaussian smearing of 0.2 eV. Each energy had a search for lower electronic states. rev-vdW-DF2's also tested for a magnet, and the other methods have spin only where it found one. Wavenumbers are with the slab held still, so by the reduced mass the stretch of a bond to one of its atoms is too low, by up to about half where that atom is much the lighter. Reactants and products are each at their lowest found, and apart, from runs that aren't among those timed here. Free molecules and solids were relaxed in rev-vdW-DF2 too, in cells and meshes of their own, and each method has one cutoff for them and the slab. Atoms count as bonded within 1.22 times the sum of their covalent radii plus 0.1 Å, and hollows of different stacking aren't told apart.", "search": "The learned potential PET-MAD began 18 scans and 40 guesses with the bonds half made, and refined the lowest, which it also tried at 24 other places. Another learned potential climbed from 32 copies of the lowest tops. DFT tried 4 of the lowest paths, and a lower one may exist. Moves between sites and conformers are taken to be faster than the step. One calculator jumped between all these structures, which is the likely cause of any warning on its trajectory's energy.", "known_errors": ["Against 15 barriers of small molecules on Ru, Rh, Ir and NiAl, derived from measurements (three are those of functionals that match molecular beams, one of them RPBE), the mean absolute error was 0.41 eV (46% of the mean size) in rev-vdW-DF2, 0.50 (55%) in r²SCAN+rVV10, 0.35 (39%) in optB88-vdW and 0.16 (18%) in RPBE. On average rev-vdW-DF2 put the 7 from the gas 0.56 eV (77%) too low, the 5 splittings on the surface 0.29 eV (31%) too low and the 3 recombinations 0.28 eV (22%) too high. In rev-vdW-DF2, 29 differences between them of over 0.2 eV (0.87 on average) were 58% off, and 86% had the right sign. So rev-vdW-DF2 missed our pass mark (0.2 eV and 25%, with differences under 50% off and 85% right in sign). RPBE met it. Trends between faces are barely tested. No measured case had a halogen, a precursor or a large ligand, or was on Mo or a silicide.", "A random 162 steps were searched again on PET-MAD alone, about three times as hard and from another seed. In rev-vdW-DF2 its top was over 0.1 eV lower (about 14% of a typical barrier) in 24, and that much higher in 11. Only 10 of the lower ones were converged saddles that lead to the products, and those were at most 0.5 eV lower.", "As a test of the program alone, VASP made r²SCAN+rVV10 single points on the same structures for 1099 steps of smaller fragments without spin. Its barriers differed from our DFT code's by a mean 0.004 eV (0.6% of their mean size), and by at most 0.03."], "outcome": "The top is a saddle that was converged on DFT's forces, with a negative curvature along its mode. DFT relaxations from its two sides gave the structures before and after it. Those could stop at 0.05 eV/Å, so either may be a shelf and no true minimum.", "top_above_the_reactants_eV": {"rev-vdW-DF2": 0.67, "r²SCAN+rVV10": 0.61, "optB88-vdW": 0.63, "RPBE": 0.72, "range": "0.11 eV, 17% of their mean size (0.06 eV without RPBE)"}, "top_above_the_free_molecule_eV": {"rev-vdW-DF2": 0.25, "r²SCAN+rVV10": 0.14, "optB88-vdW": 0.2, "RPBE": 0.86, "range": "0.72 eV, 199% of their mean size (0.11 eV without RPBE)", "signs": "agree"}, "reaction_energy_eV": {"rev-vdW-DF2": -1.97, "r²SCAN+rVV10": -2.19, "optB88-vdW": -1.93, "RPBE": -1.76, "range": "0.43 eV, 22% of their mean size (0.26 eV without RPBE)", "signs": "agree"}, "rates": {"about": "By transition-state theory, at kT/h over the highest in free energy of the top and the two sides, with no tunnelling, diffusion or count of equivalent paths. Where two fragments meet, a constant is per site, and is to be multiplied by both coverages. The adsorbate's atoms vibrate harmonically on a rigid slab, with imaginary modes and those under 50 cm⁻¹ raised to that, which understates the entropy of what is loosely bound.", "°C": [200, 300, 400], "forward": {"rev-vdW-DF2_zero_point_change_to_the_top_eV": -0.11, "rev-vdW-DF2_prefactor_over_the_top_at_300_°C_per_s": "1.6e+13", "log10_rate_constant_per_s": {"rev-vdW-DF2": [7.1, 8.3, 9.1], "r²SCAN+rVV10": [7.8, 8.9, 9.6], "optB88-vdW": [7.5, 8.6, 9.4], "RPBE": [6.6, 7.9, 8.8], "range": [1.2, 1.0, 0.8], "range_without_RPBE": [0.7, 0.6, 0.5]}}, "backward": {"rev-vdW-DF2_zero_point_change_to_the_top_eV": -0.06, "rev-vdW-DF2_prefactor_over_the_top_at_300_°C_per_s": "2.4e+14", "log10_rate_constant_per_s": {"rev-vdW-DF2": [-13.2, -8.3, -4.8], "r²SCAN+rVV10": [-14.9, -9.7, -6.0], "optB88-vdW": [-12.4, -7.6, -4.2], "RPBE": [-11.4, -6.8, -3.6], "range": [3.5, 2.9, 2.4], "range_without_RPBE": [2.5, 2.1, 1.8]}}, "from_the_gas": {"about": "Of an ideal gas that is trapped at every collision, and then either leaves or takes this step, on 15 sites a nm².", "collisions_per_site_and_s_at_10_Pa": [11000.0, 10000.0, 9500.0], "log10_chance_per_collision": {"rev-vdW-DF2": [-4.4, -3.8, -3.4], "r²SCAN+rVV10": [-3.1, -2.8, -2.5], "optB88-vdW": [-3.8, -3.3, -2.9], "RPBE": [-10.8, -9.1, -7.9], "range": [7.7, 6.3, 5.4], "range_without_RPBE": [1.3, 1.0, 0.9]}}}, "in_rev-vdW-DF2": {"apart": {"CH3Cl*": "Cl to 1 Nb", "CH3*": "C to 1 Nb and 1 Si; H to 1 Nb", "Cl*": "Cl to 1 Nb and 1 Si"}, "along_the_path": {"before": {"eV_against_the_top_on_the_structures_mesh": -0.58, "parting_C1–Cl5_Å": 1.82, "bonded": "Cl to 1 Nb"}, "top": {"eV_against_the_top_on_the_structures_mesh": 0.0, "parting_C1–Cl5_Å": 2.39, "bonded": "Cl to 1 Nb and 1 Si"}, "after": {"eV_against_the_top_on_the_structures_mesh": -2.47, "parting_C1–Cl5_Å": 4.0, "bonded": "C to 1 Si; Cl to 1 Nb and 1 Si"}}, "at_the_top": {"bonds_to_the_slab_Å": {"Cl5–Si(s)": [2.38], "Cl5–Nb(s)": [2.66]}, "own_bonds_Å": {"C1–H2": 1.09, "C1–H3": 1.09, "C1–H4": 1.09}, "bader_charge_e": -0.45, "bader_charges_e": {"C1": -0.06, "H2": 0.05, "H3": 0.06, "H4": 0.06, "Cl5": -0.56}, "work_function_eV": {"clean": 4.98, "with_it": 4.71}, "d_band_centre_of_the_bonded_atoms_when_clean_eV": 0.61, "moment_of_the_cell_μB": 0.61, "largest_move_of_a_slab_atom_Å": 0.16, "wavenumbers_cm-1": "307i 42 74 84 115 142 179 516 524 841 1366 1367 3015 3181 3186", "structure_Å": "C1 0.00 0.00 2.97; H2 -0.99 0.38 2.71; H3 0.22 -1.04 2.75; H4 0.54 0.48 3.78; Cl5 1.28 0.99 1.22; Nb(s) 1.35 -0.22 -1.15; Si(s) 2.26 2.34 -0.48"}}, "notes": ["In RPBE the reactant lies above the free molecule at this structure, so that method's rates here mean little.", "No barrier was sought between the gas and its adsorbed state."], "run_times": ["a search for a fragment's poses with the learned potential PET-MAD (92 atoms): 244 s on 16 vCPUs (AMD EPYC).", "a search for a step's saddles with the learned potential PET-MAD (92 atoms): 730 s on 16 vCPUs (Intel Xeon).", "rev-vdW-DF2 search for a saddle and its ends in our DFT code, with the learned potential PET-MAD choosing the steps, 3 runs (92 atoms): 713 to 4,870 s each on 16 vCPUs (AMD EPYC, Intel Xeon).", "rev-vdW-DF2 relaxation of a slab in our DFT code (87 atoms): 33 s on 16 vCPUs (AMD EPYC).", "rev-vdW-DF2 single point on a slab in our DFT code, with a search for lower electronic states, 4 runs (87 to 92 atoms): 16 to 871 s each on 16 vCPUs (AMD EPYC, Intel Xeon).", "r²SCAN+rVV10 single point on a slab in our DFT code, with a search for lower electronic states, 3 runs (87 to 92 atoms): 89 to 224 s each on 16 vCPUs (AMD EPYC).", "optB88-vdW single point on a slab in our DFT code, with a search for lower electronic states, 3 runs (87 to 92 atoms): 48 to 489 s each on 16 vCPUs (AMD EPYC, Intel Xeon).", "RPBE single point on a slab in our DFT code, with a search for lower electronic states, 3 runs (87 to 92 atoms): 24 to 117 s each on 16 vCPUs (AMD EPYC).", "searches for saddles and their ends with a learned potential, and not DFT (92 atoms): 44 s on one shared H100.", "rev-vdW-DF2 force constants of an adsorbate by finite differences in our DFT code, 2 runs (92 atoms): 411 to 652 s each on 16 vCPUs (AMD EPYC)."]}